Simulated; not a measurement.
{"formula": "CsTmCoS3", "space_group": "Cmcm", "property": "altermagnetism and spin splitting", "method": {"name": "r²SCAN+rVV10", "program": "our DFT code", "known_error": "Its classing of a given order agreed with a second analysis for all 137 antiferromagnets in our tests, so it is as sure as the calculated order and structure."}, "notes": ["In the calculated order, spins are opposed in all of the Co–Co pairs at 3.90 Å and in none at 5.27 Å. The real crystal's pattern can be another.", "The class leaves out the moments of the 4f electrons that are held in the core, and so holds only while those have no order of their own.", "The remaining notes are on the crystal's structure and ground state.", "Tm is calculated as trivalent, with its 4f electrons held in the core, so their moment and levels are left out. Its PAW file is pslibrary's, regenerated with an added f projector that was set by agreement with VASP.", "Tm's empty 4f level may really lie below the conduction band, and narrow the gap.", "Without a U, the gap in r²SCAN+rVV10 of a compound with moments on an open d shell can be several times too narrow.", "r²SCAN+rVV10 can choose the wrong magnetic order, or give one to a crystal that really has none."], "structure": {"cell": {"a": 3.904, "b": 15.266, "c": 10.306}, "sites": [["Cs", "4c", 0, 0.2615, 0.25], ["Tm", "4a", 0, 0, 0], ["Co", "4c", 0, 0.5359, 0.25], ["S", "4c", 0, 0.951, 0.25], ["S", "8f", 0, 0.3862, 0.562]], "relaxed_in": "r²SCAN+rVV10", "starting_structure": "a calculated one from the Materials Project"}, "values": {"is_altermagnet_without_4f_moments": false, "largest_spin_moment_within_a_sphere_without_4f_moments_μB": 2.24}, "ground_state": {"method": "r²SCAN+rVV10", "program": "our DFT code", "energy_above_hull_meV_per_atom": 0, "magnetic_order_without_4f_moments": "antiferromagnetic"}, "notes_on_the_results": {"notes": ["It isn't an altermagnet, since a translation takes one spin's atoms to the other's, which makes the two spins' bands the same at every k-point. None of the orders that were searched is one."]}}